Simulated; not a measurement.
{"formula": "Ba2FeSbS5", "space_group": "Pnma", "property": "lattice thermal conductivity", "of": {"temperature_K": 600}, "method": {"name": "the phonons' Boltzmann equation with three-phonon, four-phonon and isotope scattering but none by spins, and wave-like tunnelling between branches, on forces from r²SCAN+rVV10", "program": "The DFT code, phono3py 4.13 and FourPhonon 1.3, with our own scripts for the force constants", "known_error": "In our test of r²SCAN near 300 K on 7 crystals with such strongly damped phonons, it was typically a factor of 1.4 from the measured value, and mostly too low. None of those was a metal or a magnet, or held hydrogen."}, "notes": ["The conductivity is a mean over directions, for the perfect lattice as it is at 0 K, whether or not that survives to this temperature.", "The force constants were fitted to the forces in 20 randomly displaced supercells, with Born charges found by perturbation theory with PBEsol+U, on the crystal as relaxed in that, with a U of 3.5 eV on Fe.", "The strongest bonds set the cubic forces' share, which says little of a loosely held atom.", "The carriers' medians are weighted by the heat that each mode carries, and that of the free path needn't be the product of the other two. These medians follow whichever modes still carry the heat, so more scattering can raise them.", "Branches are counted from the lowest at each wavevector.", "The phonons' mesh has 125 wavevectors, and a listed mode's share of the heat is that of all its equivalent wavevectors together. The modes nearest Γ also stand for the longer waves that the mesh misses, so their shares, and those of the lowest frequencies, depend on the mesh.", "Tunnelling between branches is in the conductivity, and is left out of the shares of the heat and of the medians.", "An element's sites are numbered in the order in which the structure lists them.", "The heat capacity and the diffusivity too are the vibrations' alone.", "Wavevectors q are in the reciprocal axes of the conventional cell.", "The values leave out spin–orbit coupling.", "The remaining notes are on the crystal's structure and ground state.", "Without a U, the gap in r²SCAN+rVV10 of a compound with moments on an open d shell can be several times too narrow.", "r²SCAN+rVV10 can choose the wrong magnetic order, or give one to a crystal that really has none."], "caution": "Some of these results are doubtful; see the notes after them.", "values": {"conductivity_W_per_m_K": 0.84, "conductivity_by_axis_W_per_m_K": {"a": 0.83, "b": 0.89, "c": 0.81}, "isotopically_pure_conductivity_W_per_m_K": 0.85, "conductivity_in_100_nm_grains_W_per_m_K": 0.7, "conductivity_by_axis_within_one_100_nm_grain_W_per_m_K": {"a": 0.69, "b": 0.75, "c": 0.68}, "frequency_below_which_heat_is_carried_in_100_nm_grains_cm-1": {"50%": 34, "90%": 75}, "percent_of_heat_by_the_lowest_three_branches_in_100_nm_grains": 70, "lattice_thermal_diffusivity_mm2_per_s": 0.55, "isochoric_heat_capacity_MJ_per_m3_K": 1.53, "heat_carriers": {"median_free_path_nm": 14, "median_speed_km_per_s": 2.0, "median_lifetime_ps": 6.7, "percent_of_heat_capacity_that_carries_half_the_heat": 0.6}, "frequency_below_which_heat_is_carried_cm-1": {"50%": 32, "90%": 64}, "percent_of_heat_by_frequency_cm-1": {"0 to 20": 15, "20 to 30": 29, "30 to 40": 24, "40 to 50": 15, "50 to 60": 5, "60 to 70": 3, "70 to 80": 2, "80 to 90": 1, "90 to 100": 1, "over 100": 4}, "percent_of_heat_by_branch": {"1": 29, "2": 18, "3": 29, "4": 6, "5": 4, "6": 1, "7 to 108": 14}, "modes_that_carry_the_most_heat": [{"branch": 3, "at": "q = (0, 1/5, 0)", "equivalent_wavevectors": 2, "frequency_cm-1": 29, "speed_km_per_s": 3.7, "lifetime_ps": 15, "percent_of_heat": 4.5}, {"branch": 3, "at": "q = (1/5, 0, 0)", "equivalent_wavevectors": 2, "frequency_cm-1": 22, "speed_km_per_s": 3.7, "lifetime_ps": 23, "percent_of_heat": 4.5}, {"branch": 3, "at": "q = (0, 0, 1/5)", "equivalent_wavevectors": 2, "frequency_cm-1": 24, "speed_km_per_s": 3.1, "lifetime_ps": 20, "percent_of_heat": 4.4}, {"branch": 1, "at": "q = (0, 1/5, 1/5)", "equivalent_wavevectors": 4, "frequency_cm-1": 18, "speed_km_per_s": 1.7, "lifetime_ps": 41, "percent_of_heat": 3.9}, {"branch": 3, "at": "q = (1/5, 0, 1/5)", "equivalent_wavevectors": 4, "frequency_cm-1": 31, "speed_km_per_s": 3.1, "lifetime_ps": 11, "percent_of_heat": 3.7}, {"branch": 3, "at": "q = (1/5, 1/5, 0)", "equivalent_wavevectors": 4, "frequency_cm-1": 33, "speed_km_per_s": 3.4, "lifetime_ps": 9.2, "percent_of_heat": 3.6}, {"branch": 1, "at": "q = (1/5, 1/5, 1/5)", "equivalent_wavevectors": 8, "frequency_cm-1": 21, "speed_km_per_s": 1.8, "lifetime_ps": 17, "percent_of_heat": 3.2}, {"branch": 1, "at": "q = (1/5, 0, 1/5)", "equivalent_wavevectors": 4, "frequency_cm-1": 20, "speed_km_per_s": 2.1, "lifetime_ps": 18, "percent_of_heat": 2.7}], "heat_capacity_weighted_anharmonic_linewidth_percent_of_frequency": 5.8, "cubic_forces_at_classical_thermal_displacements_percent_of_harmonic": 28, "four_phonon_percent_of_heat_carrying_phonons_scattering": 8, "tunnelling_percent_of_conductivity": 21}, "structure": {"cell": {"a": 12.097, "b": 8.847, "c": 8.906}, "sites": [["Ba", "8d", 0.1768, 0.0075, 0.12], ["Fe", "4c", 0.4051, 0.25, 0.3282], ["Sb", "4c", 0.4781, 0.25, 0.9792], ["S", "4c", 0.0063, 0.25, 0.9665], ["S", "4c", 0.2256, 0.25, 0.3841], ["S", "4c", 0.2893, 0.25, 0.8815], ["S", "8d", 0.0543, 0.5489, 0.678]], "relaxed_in": "r²SCAN+rVV10", "starting_structure": "a measured one from the Crystallography Open Database"}, "ground_state": {"method": "r²SCAN+rVV10", "program": "dft", "energy_above_hull_meV_per_atom": 0, "magnetic_order": "antiferromagnetic"}, "notes_on_the_results": {"notes": ["The forces are those of the antiferromagnetic state that was calculated, at 0 K. Its spins then have less symmetry than the crystal, so the fit averages the force constants over their domains, and misses the harmonic forces by 0.6%. Heat that the spins carry is left out, and so is their scattering of phonons. That scattering would lower the lattice's part, above all where the spins are disordered. In our test at 300 K, MnF₂, MnO and MnTe, and NiO and Fe₂O₃ with a U, came out at 0.7 to 1.4 times their measured conductivities, but Cr₂O₃ at 3.4 times.", "The conductivity would be 7% higher without four-phonon scattering, and unchanged in the relaxation-time approximation.", "Our own correction for the longest sound waves, which phono3py's mesh samples poorly, gives 14% of the conductivity.", "The grains' walls are taken to scatter every phonon. The conductivity in grains includes 0.18 W/(m K) of tunnelling, which was calculated again with the walls' scattering added to the modes' widths. The values by axis within one grain include tunnelling.", "Tunnelling isn't calculated again for the mean values without four-phonon scattering and with one isotope of each element, but is held at 0.18 W/(m K).", "By the fitted force constants, the lowest optical mode at Γ is 49 cm⁻¹, moving the atoms mostly along b, with 52% of its kinetic energy on Sb, 22% on Ba and 20% on S (15% on S4); and the lowest mode of the waves that double the cell, at q = (1/2, 0, 0), is 27 cm⁻¹, moving the atoms mostly along c, with 46% of its kinetic energy on Ba, 24% on S and 21% on Sb. Under 40 cm⁻¹ the fit can be off by tens of cm⁻¹, and can hide a weak instability. A mode can be low because its atoms are heavy, so these shares needn't show which atom is held most loosely.", "At 600 K its phonons are strongly damped. Heat then also shifts their frequencies, which is left out, and can change the value by a third or more.", "A separate calculation of its harmonic spectrum, by frozen waves, found no imaginary mode at its own wavevectors."]}, "run_times": {"this_property": ["Drawing of randomly displaced supercells: 5 s on 4 vCPUs (AMD EPYC).", "r²SCAN+rVV10 single point, 7 runs (360 atoms, spin-polarised): from 2.0 min (1 k-point) to 6.6 min (2 k-points) on 32 vCPUs, summing to 28 min.", "r²SCAN+rVV10 single point, 17 runs (spin-polarised): from 90 s (216 atoms, 1 k-point) to 5.2 min (216 atoms, 4 k-points) on 16 vCPUs (AMD EPYC), summing to 54 min.", "PBEsol+U single point, 2 runs (72 atoms, spin-polarised): 31 s (9 k-points) and 1.9 min (30 k-points) on 16 vCPUs (AMD EPYC).", "PBEsol+U relaxation (72 atoms, 9 k-points, spin-polarised, 7 steps): 2.1 min on 16 vCPUs (AMD EPYC).", "PBEsol+U single point with band energies, 3 runs (72 atoms, 30 k-points, spin-polarised): from 2.1 min (bands at 15 k-points) to 5.3 min (bands at 49 k-points) on 16 vCPUs (AMD EPYC), summing to 10 min.", "PBEsol+U DFPT permittivity and Born charges with their ground state (72 atoms, 18 k-points, spin-polarised): 6.2 h on 32 vCPUs (Intel Xeon).", "phono3py and FourPhonon, phonon Boltzmann transport with three-phonon scattering and randomly sampled four-phonon processes, after a fit of force constants to given forces (36 atoms, 125 three-phonon q-points): 6.2 min on 16 vCPUs (AMD EPYC).", "Together these used 232 vCPU-hours."]}}